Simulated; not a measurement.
{"formula": "Ca2ScIr4Ge3", "space_group": "P-4m2", "property": "orbital make-up of the electronic states", "method": {"name": "r²SCAN, with Löwdin's projections of the states", "program": "our DFT code", "known_error": "In our tests on 61 crystals, our DFT code and VASP agreed within 0.05 eV on a centre and 1 point on a share nine times in ten, but another choice of orbitals often changes a share by 10 to 60% of itself, and typically moves a centre by 0.1 eV, or by 0.3 for an early metal's d and 0.7 for a metal's p."}, "notes": ["Our DFT code projects the states on free atoms' orbitals, made orthogonal by Löwdin's method, and our own script averages over energy, so counts and shares are approximate.", "A shell's centre is the mean energy of the middle 80% of its filled states, over all its element's atoms, and its marks are the means around their 10% and 90% points. Its count includes its share of the bonds, so a formally empty shell has one too.", "Energies are from the Fermi level, and states are counted down to −12 eV, or −17 for Sc 3d, Ge 4s and Ge 4p. A shell may have gaps between its marks, so its centre is a mean and needn't be a level. Weight in a distant band can pull a mark far out, and the centre too.", "Densities of states are of both spins, and are converged to about 5%, except beside narrow peaks and in dips. Those at the Fermi level are averaged over about 0.1 eV, so beside a steep edge they take in its tail.", "The rest of the states lies in shells that aren't named, such as most elements' outer s, or in no orbital, as between the atoms. Most metals' empty p shells aren't projected on, so their neighbours' counts and shares take in part of that weight.", "The empty d shell of Ca is projected on for the shares, and not for the counts.", "The d shells of Ca and Sc are wide enough to take in part of the neighbours' states, so their weight in the filled states and at the Fermi level can be too high.", "These states are calculated without spin–orbit coupling, which would split Ir 5d."], "values": {"filled_shells": {"Sc 3d": {"electrons_per_atom": 1.9, "centre_eV": -2.7, "lower_mark_eV": -5.5, "upper_mark_eV": -0.5}, "Ir 5d": {"electrons_per_atom": 8.2, "centre_eV": -2.87, "lower_mark_eV": -5.0, "upper_mark_eV": -1.4}, "Ge 4s": {"electrons_per_atom": 1.5, "centre_eV": -9.58, "lower_mark_eV": -10.7, "upper_mark_eV": -4.5}, "Ge 4p": {"electrons_per_atom": 3.0, "centre_eV": -4.0, "lower_mark_eV": -5.9, "upper_mark_eV": -1.1}}, "states_at_the_fermi_level_per_eV_per_atom": 0.39, "mean_states_per_eV_per_atom_in_ranges_from_the_fermi_level": {"−1.5 to 0 eV": 0.45, "−0.3 to 0 eV": 0.35, "0 to 0.3 eV": 0.42, "0 to 1.5 eV": 0.5}, "shares_at_the_fermi_level_percent": {"Ir 5d": 32, "Ge 4p": 20, "Ca 3d": 15, "Sc 3d": 11, "Ge 4s": 3, "the rest": 18}, "states_at_the_fermi_level_per_eV_per_atom_of_its_element": {"Ca 3d": 0.3, "Sc 3d": 0.43, "Ir 5d": 0.31, "Ge 4s": 0.044, "Ge 4p": 0.26}}, "structure": {"cell": {"a": 4.129, "c": 10.85}, "sites": [["Ca", "2g", 0, 0.5, 0.2653], ["Sc", "1a", 0, 0, 0], ["Ir", "1c", 0.5, 0.5, 0.5], ["Ir", "1d", 0, 0, 0.5], ["Ir", "2g", 0, 0.5, 0.8534], ["Ge", "1b", 0.5, 0.5, 0], ["Ge", "2g", 0, 0.5, 0.6245]], "relaxed_in": "r²SCAN", "starting_structure": "a calculated one from the Alexandria database"}, "ground_state": {"method": "r²SCAN", "program": "our DFT code", "energy_above_hull_meV_per_atom": 25, "magnetic_order": "none"}, "notes_on_the_results": {"notes": ["Within 1.5 eV of the Fermi level the density of states, per eV and atom and averaged over about 0.1 eV, is highest (0.85) at −1.45 eV. Within 1.5 eV of the Fermi level it is lowest (0.35) at −0.20 eV."]}, "run_times": {"this_property": ["Our DFT code, r²SCAN single point with density of states, 2 runs (10 atoms, 324 k-points, 1,536-point k-mesh for the density of states): 20 to 31 s each on 16 vCPUs (AMD EPYC).", "Of these, the runs added for the analysis of the shells (methods run: r²SCAN) used 5.3 vCPU-minutes.", "Of these, the runs added for the analysis of the Fermi level (methods run: r²SCAN) used 8.3 vCPU-minutes.", "A calculation may also rest on runs that weren't added for it."]}}